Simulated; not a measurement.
{"material": "NbZn2", "space_group": "P6_3/mmc (194)", "method": "Plane-wave PAW DFT in our DFT code, on a perfect, fully ordered crystal, which may really be disordered, or stable only at another pressure or temperature. The main method, r²SCAN, relaxed it at 0 K within its space group, and searched its primitive cell for a lower electronic or magnetic state. Its Fermi surface is in r²SCAN, PBEsol, LAK (the meta-GGA of Lebeda, Aschebrock and Kümmel), HSE06 and r²SCAN with spin–orbit coupling, all from that structure and any moments, with no further search. Spin–orbit coupling is left out unless it's named. The interpolated bands were cut into sheets at a row of energies, for a thermal mean at 295 K, and Chambers's formula was summed over the electrons' semiclassical orbits on them, without magnetic breakdown. Except in any section on phonons, the scattering isn't calculated. Every state is assumed to have either the same mean free path λ or the same relaxation time, whose size then cancels from the weak-field Hall coefficient. In r²SCAN, PBEsol and r²SCAN with spin–orbit coupling the sheets are the program's coarser ones, since the run with the usual ones failed. The Hall tensors for assumed scattering in r²SCAN, PBEsol and r²SCAN with spin–orbit coupling, at 295 K, and any bands' parts of them, come instead from further runs, in which our own code summed the weak-field limit of Chambers's formula over the sheets' triangles, with no orbits. Those sheets were cut at the usual accuracy, though in PBEsol without the program's optional refinement.", "definitions": "The Hall tensor R is that of E = (R B) × J, and is negative for electrons. Its mean is a third of its trace. The Hall density is 1/|eR|, from that mean, and counts the carriers only for a single round pocket. ρλ is the resistivity times an equal path, and its mean is that of the mean conductivity. The Hall mobility is the size of the mean R over the mean resistivity, so in an anisotropic metal it mixes directions. It's left out where the anisotropy is extreme, or puts it above the mobility for every choice of axes. The ballistic conductance is per area of the named plane. x lies along a, y in the plane of a and b, and z at right angles to both.", "tests": "Our tests, as shares of a Hall tensor's largest component (or of 0.5e-10 m³/C, if that is more), for assumed scattering: in the main method, finer meshes and sheets moved about 4,000 metals' tensors at 0 K by a median 0.3%, about one in 100 by over 10%, and the worst by 56%. Our own sum over the triangles stands in for the orbits where the usual sheets failed, where ρλ differs over tenfold between directions, or where the tensors at 0 and 295 K lie very far apart. In PBEsol, VASP with BoltzTraP2 repeated 131 cells of up to 8 atoms within a median 2.5% for equal paths and 5% for equal times, though a tenth were over about 20% off, and the worst 73%. The finer settings moved the mean transverse magnetoresistance at 100 T nm by a median 0.3% of itself and up to 20%, where it's over 0.001%. HSE06's k-mesh is twice as coarse as the others', and neither it nor the phonons' meshes were tested.", "lab_check": "Our Hall coefficients missed their lab check, which was fixed beforehand for equal paths. In 15 nonmagnetic compounds at room temperature, two of them silicides and none an aluminide, the main method's differed from the measured ones by a median 59%, with one sign wrong, and 5 of 14 elements' signs were wrong too. For equal times the compounds' differed by 57%, with no sign wrong. With the phonons' own scattering they differed by 39%, with no sign wrong, in the 14 that gave a value. Most of the measurements are of films or were read off figures, and three doubtful ones were left out. Other studies of three of our worst misses, which we looked for only afterwards, differ from those used by up to tenfold and lie nearer to ours, so these figures may overstate our errors up to twofold.", "series": ["The Nb–Zn system: Hall coefficients"], "doubts": ["Some of these results are doubtful; see the notes after them."], "with_the_phonons'_scattering": "Its phonons weren't calculated, so its stability is unchecked too.", "Hall_coefficient_at_295_K_for_assumed_scattering_1e-10_m3_C": {"r²SCAN": {"equal_mean_free_paths": {"field along a": 6.11, "field along c": -1.46, "mean": 3.59}, "equal_relaxation_times": {"field along a": -0.811, "field along c": -6.07, "mean": -2.56}}, "PBEsol": {"equal_mean_free_paths": {"field along a": 10.3, "field along c": 5.64, "mean": 8.73}, "equal_relaxation_times": {"field along a": -1.88, "field along c": -1.74, "mean": -1.83}}, "LAK": {"equal_mean_free_paths": {"field along a": 5.0, "field along c": -5.76, "mean": 1.41}, "equal_relaxation_times": {"field along a": 0.241, "field along c": -8.89, "mean": -2.81}}, "HSE06": {"equal_mean_free_paths": {"field along a": 4.37, "field along c": -4.76, "mean": 1.33}, "equal_relaxation_times": {"field along a": -0.656, "field along c": -8.87, "mean": -3.39}}, "r²SCAN with spin–orbit coupling": {"equal_mean_free_paths": {"field along a": 5.66, "field along c": -1.34, "mean": 3.33}, "equal_relaxation_times": {"field along a": -0.892, "field along c": -6.12, "mean": -2.63}}}, "its_mean_for_equal_paths": {"sign": "All 5 methods with a value have it positive, though they share that assumption.", "range_across_methods_1e-10_m3_C": 7.4, "as_percent_of_their_mean_size": 200.0, "equal_times_give_the_opposite_sign_in": ["r²SCAN", "PBEsol", "LAK", "HSE06", "r²SCAN with spin–orbit coupling"]}, "by_band_in_r²SCAN_for_equal_paths": {"about": "The bands near the Fermi level, upwards in energy, but for those with next to no part. Two that a screw axis sticks together on a face of the zone count as one.", "bands": [{"percent_of_the_conductivity": 0.0, "part_of_the_mean_Hall_coefficient_1e-10_m3_C": 0.008}, {"percent_of_the_conductivity": 0.1, "part_of_the_mean_Hall_coefficient_1e-10_m3_C": 0.118}, {"percent_of_the_conductivity": 61.0, "part_of_the_mean_Hall_coefficient_1e-10_m3_C": 12.2}, {"percent_of_the_conductivity": 35.7, "part_of_the_mean_Hall_coefficient_1e-10_m3_C": -6.97}, {"percent_of_the_conductivity": 3.1, "part_of_the_mean_Hall_coefficient_1e-10_m3_C": -1.78}]}, "magnetoresistance": {"about": "The rise of the resistivity in a field, in % and to no finer than 0.001, for equal paths. It depends only on the field times the path. A mean is over fields and currents along x, y and z. These values have no lab check.", "transverse_mean": {"r²SCAN": {"100 T nm": 2.4, "1000 T nm": 66.0}, "PBEsol": {"100 T nm": 2.5, "1000 T nm": 76.0}, "LAK": {"100 T nm": 2.3, "1000 T nm": 61.0}, "HSE06": {"100 T nm": 2.3, "1000 T nm": 64.0}, "r²SCAN with spin–orbit coupling": {"100 T nm": 2.9, "1000 T nm": 71.0}}, "longitudinal_mean": {"r²SCAN": {"100 T nm": 0.56, "1000 T nm": 9.1}, "PBEsol": {"100 T nm": 0.53, "1000 T nm": 7.4}, "LAK": {"100 T nm": 0.6, "1000 T nm": 10.0}, "HSE06": {"100 T nm": 0.57, "1000 T nm": 10.0}, "r²SCAN with spin–orbit coupling": {"100 T nm": 0.54, "1000 T nm": 8.5}}, "in_r²SCAN_at_100_T_nm": {"field along x": {"current along x": 0.74, "current along y": 2.0, "current along z": 2.8}, "field along y": {"current along x": 2.0, "current along y": 0.71, "current along z": 2.8}, "field along z": {"current along x": 2.3, "current along y": 2.3, "current along z": 0.23}}}, "Fermi_surface": {"r²SCAN": {"rho_lambda_1e-16_ohm_m2": {"along a": 31.8, "along c": 30.0, "mean": 31.2}, "mean_speed_1e5_m_s": 3.93, "ballistic_conductance_1e15_S_m2": {"(0001)": 0.251, "(10-10)": 0.237, "(11-20)": 0.241, "(10-11)": 0.238}}, "PBEsol": {"rho_lambda_1e-16_ohm_m2": {"along a": 32.9, "along c": 32.5, "mean": 32.8}, "mean_speed_1e5_m_s": 3.44, "ballistic_conductance_1e15_S_m2": {"(0001)": 0.233, "(10-10)": 0.227, "(11-20)": 0.232, "(10-11)": 0.228}}, "LAK": {"rho_lambda_1e-16_ohm_m2": {"along a": 31.0, "along c": 27.7, "mean": 29.8}, "mean_speed_1e5_m_s": 4.13, "ballistic_conductance_1e15_S_m2": {"(0001)": 0.268, "(10-10)": 0.245, "(11-20)": 0.249, "(10-11)": 0.246}}, "HSE06": {"rho_lambda_1e-16_ohm_m2": {"along a": 29.9, "along c": 27.9, "mean": 29.2}, "mean_speed_1e5_m_s": 4.75, "ballistic_conductance_1e15_S_m2": {"(0001)": 0.27, "(10-10)": 0.252, "(11-20)": 0.257, "(10-11)": 0.253}}, "r²SCAN with spin–orbit coupling": {"rho_lambda_1e-16_ohm_m2": {"along a": 31.8, "along c": 30.2, "mean": 31.2}, "mean_speed_1e5_m_s": 3.92, "ballistic_conductance_1e15_S_m2": {"(0001)": 0.249, "(10-10)": 0.237, "(11-20)": 0.241, "(10-11)": 0.238}}}, "at_0_K": {"Hall_coefficient_1e-10_m3_C": {"r²SCAN": {"equal_mean_free_paths": {"field along a": 8.32, "field along c": -4.9, "mean": 3.91}, "equal_relaxation_times": {"field along a": -0.139, "field along c": -5.86, "mean": -2.04}}}, "largest_change_of_a_component_with_finer_meshes_and_sheets_in_r²SCAN": {"equal_mean_free_paths": {"1e-10_m3_C": 0.008, "percent_of_the_largest_component": 0.1}, "equal_relaxation_times": {"1e-10_m3_C": 0.014, "percent_of_the_largest_component": 0.2}}}, "copper_calculated_likewise": {"Hall_coefficient_at_295_K_1e-10_m3_C": {"with_the_phonons'_scattering": {"r²SCAN": -0.399, "PBEsol": -0.389, "RPBE": -0.477}, "equal_mean_free_paths": {"r²SCAN": -0.357, "PBEsol": -0.358, "LAK": -0.35, "HSE06": -0.375}, "equal_relaxation_times": {"r²SCAN": -0.452, "PBEsol": -0.453, "LAK": -0.444, "HSE06": -0.472}}, "transverse_magnetoresistance_at_100_T_nm_percent": {"r²SCAN": 0.027, "PBEsol": 0.027, "LAK": 0.027, "HSE06": 0.028}}, "structure_in_r²SCAN": {"conventional_cell": {"lengths_A": [5.0171, 5.0171, 16.2163], "angles_deg": [90.0, 90.0, 120.0]}, "primitive_vectors_A": [[5.0171, 0.0, 0.0], [-2.5085, 4.3449, 0.0], [0.0, 0.0, 16.2163]], "fractional_sites": [["Nb", 0.0, 0.0, 0.0909], ["Nb", 0.0, 0.0, 0.5909], ["Nb", 0.0, 0.0, 0.9091], ["Nb", 0.0, 0.0, 0.4091], ["Nb", 0.3333, 0.6667, 0.1568], ["Nb", 0.6667, 0.3333, 0.6568], ["Nb", 0.6667, 0.3333, 0.8432], ["Nb", 0.3333, 0.6667, 0.3432], ["Zn", 0.3333, 0.6667, 0.6268], ["Zn", 0.6667, 0.3333, 0.1268], ["Zn", 0.6667, 0.3333, 0.3732], ["Zn", 0.3333, 0.6667, 0.8732], ["Zn", 0.5, 0.0, 0.0], ["Zn", 0.0, 0.5, 0.0], ["Zn", 0.5, 0.5, 0.0], ["Zn", 0.5, 0.0, 0.5], ["Zn", 0.0, 0.5, 0.5], ["Zn", 0.5, 0.5, 0.5], ["Zn", 0.8392, 0.6785, 0.25], ["Zn", 0.3215, 0.1608, 0.25], ["Zn", 0.8392, 0.1608, 0.25], ["Zn", 0.1608, 0.3215, 0.75], ["Zn", 0.6785, 0.8392, 0.75], ["Zn", 0.1608, 0.8392, 0.75]]}, "notes_on_the_results": {"doubts": ["In HSE06 the program warned of a possible lower state, with a gap or unpaired spins, though true metals can get that warning too. None was searched for.", "The mean Hall coefficient's sign depends on the scattering: r²SCAN's for equal paths is the opposite of that for equal times, and so may be wrong.", "In r²SCAN its bands' parts of the mean Hall coefficient for equal paths nearly cancel, so unequal scattering could change even its sign."]}, "run_times": ["r²SCAN relaxation of the crystal, with a search for lower electronic states, in our DFT code (24 atoms): 261 s on 32 vCPUs (AMD EPYC 9755).", "r²SCAN Fermi sheets at 295 K, with their orbits in a magnetic field, in our DFT code, in which at least one calculation stopped for want of memory: 326 s on 16 vCPUs (Intel Xeon).", "r²SCAN Fermi sheets at 295 K, with their orbits in a magnetic field, in our DFT code (24 atoms): 63 s on 16 vCPUs (AMD EPYC).", "r²SCAN Fermi sheets at 0 K, with their orbits in a magnetic field, in our DFT code, 2 runs (24 atoms): 55 to 106 s each on 16 vCPUs (AMD EPYC, Intel Xeon).", "PBEsol Fermi sheets at 295 K, with their orbits in a magnetic field, in our DFT code, in which at least one calculation stopped for want of memory: 285 s on 16 vCPUs (AMD EPYC).", "PBEsol Fermi sheets at 295 K, with their orbits in a magnetic field, in our DFT code (24 atoms): 56 s on 16 vCPUs (AMD EPYC).", "LAK Fermi sheets at 295 K, with their orbits in a magnetic field, in our DFT code (24 atoms): 256 s on 16 vCPUs (AMD EPYC).", "HSE06 Fermi sheets at 295 K, with their orbits in a magnetic field, in our DFT code (24 atoms): 824 s on 16 vCPUs (Intel Xeon).", "r²SCAN with spin–orbit coupling Fermi sheets at 295 K, with their orbits in a magnetic field, in our DFT code, in which at least one calculation stopped for want of memory: 1,289 s on 16 vCPUs (Intel Xeon).", "r²SCAN with spin–orbit coupling Fermi sheets at 295 K, with their orbits in a magnetic field, in our DFT code (24 atoms): 365 s on 16 vCPUs (Intel Xeon).", "r²SCAN Fermi sheets at 295 K, for the sum over their triangles, in our DFT code (24 atoms): 373 s on 16 vCPUs (Intel Xeon).", "PBEsol Fermi sheets at 295 K, for the sum over their triangles, in our DFT code (24 atoms): 71 s on 16 vCPUs (AMD EPYC).", "r²SCAN with spin–orbit coupling Fermi sheets at 295 K, for the sum over their triangles, in our DFT code, 2 runs (24 atoms): 344 to 1,213 s each on 16 vCPUs (AMD EPYC, Intel Xeon)."]}